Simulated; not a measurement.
{"formula": "Ba2Sr5Ca6", "space_group": "Pbam", "property": "Bader charges", "method": {"name": "r²SCAN, with Bader's analysis of the density", "program": "our DFT code", "known_error": "In our tests on over 100 crystals, our DFT code's and VASP's mean charges of an element differed by 0.01 e in the median, and by about 0.3 e at most, in perchlorates, where our DFT code's match a calculation with all the electrons."}, "notes": ["Sites are numbered by element in the order of the structure's list, and are given only where an element's atoms differ by 0.05 e or more.", "A range is over the atoms of one site, which the magnetic order or its distortion makes unlike.", "A Bader charge is not an oxidation state: in a salt it's usually smaller, and in an alloy it also counts how the atoms share the space.", "Our own script averages the atoms' charges, and gives any maximum of the density on a bond between two like atoms of a non-metal or metalloid to those atoms.", "Electrons between the atoms, as in an electride, count as an atom's unless the density has a maximum there."], "caution": "The crystal's structure or ground state is in some doubt; see the notes after the results.", "structure": {"cell": {"a": 13.823, "b": 17.11, "c": 5.944}, "sites": [["Ba", "4g", 0.1152, 0.1982, 0], ["Sr", "2b", 0, 0, 0.5], ["Sr", "4h", 0.0932, 0.396, 0.5], ["Sr", "4h", 0.1262, 0.7821, 0.5], ["Ca", "4g", 0.0873, 0.5956, 0], ["Ca", "4g", 0.2021, 0.938, 0], ["Ca", "4h", 0.2533, 0.0795, 0.5]], "relaxed_in": "r²SCAN", "starting_structure": "a calculated one from the Alexandria database"}, "values": {"mean_charges_e": {"Ba": 0.79, "Sr": 0.46, "Ca": -0.64}, "charges_of_unlike_sites_e": {"Sr1": 0.26, "Sr2": 0.58, "Sr3": {"from": 0.4, "to": 0.47}, "Ca1": {"from": -0.44, "to": -0.25}, "Ca2": -0.15, "Ca3": {"from": -1.47, "to": -1.41}}, "mean_basin_volumes_Å3": {"Ba": 47.6, "Sr": 46.9, "Ca": 62.2}}, "ground_state": {"method": "r²SCAN", "program": "our DFT code", "energy_above_hull_meV_per_atom": 90, "magnetic_order": "ferromagnetic", "kind_of_order_is_decided_in_this_method": false}, "notes_on_the_results": {"notes": ["The remaining notes are on the crystal's structure and ground state.", "The magnetic order is undecided, since a rougher run with opposed spins, which are slight within the atomic spheres, ended near or below parallel spins and wasn't followed up. DFT often gives a metal weak moments that the real one lacks, so this one's may not be real.", "A distortion to a lower symmetry shifts atoms by up to 0.09 Å, which is averaged out in the structure that is given."]}, "run_times": {"this_property": ["Our DFT code, r²SCAN single point with Bader charges (26 atoms, 72 k-points, spin-polarised): 16 min on 16 vCPUs (AMD EPYC).", "Our DFT code, r²SCAN single point with Bader charges (26 atoms, 72 k-points, spin-polarised): 47 min on 32 vCPUs (Intel Xeon).", "Our DFT code, r²SCAN single point with Bader charges, with its SCF unconverged (26 atoms, 72 k-points, spin-polarised): 15 min on 16 vCPUs (AMD EPYC).", "Together these used 33 vCPU-hours."]}}